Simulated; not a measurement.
{"formula": "TlNiAu2O6", "space_group": "C2/c", "property": "refractive index and optical absorption", "method": {"name": "r²SCAN+U by independent particles, moved to HSE06's gap, without excitons, local fields, phonons or spin–orbit coupling", "program": "dft", "known_error": "We have no test on magnets, and in our tests on 54 other crystals with direct gaps over 1.2 eV, it missed the refractive index measured below the gap by 3% on average."}, "notes": ["HSE06 can hold up moments and open a false gap in a compound that is really a metal, as many with one d electron or a mixed valence are.", "The onsets share the error of HSE06's gap. In our tests on 44 magnetic insulators of 3d metals, HSE06 missed the measured gap, mostly an edge of absorption, by 0.7 eV on average, and was usually too wide.", "Coordinates of k are in the reciprocal axes of the conventional cell.", "The remaining notes are on the crystal's structure and ground state.", "In our tests on oxides, the gap in r²SCAN with a U missed measured ones by 0.5 eV on average, and was about as often too wide as too narrow.", "r²SCAN+U can choose the wrong magnetic order, or give one to a crystal that really has none."], "caution": "Some of these results are doubtful; see the notes after them.", "structure": {"cell": {"a": 11.969, "b": 7.056, "c": 6.048, "beta": 104.98}, "sites": [["Tl", "4e", 0, 0.1352, 0.25], ["Ni", "4e", 0, 0.6074, 0.25], ["Au", "8f", 0.2493, 0.1411, 0.7615], ["O", "8f", 0.0798, 0.1892, 0.6536], ["O", "8f", 0.0826, 0.4133, 0.1282], ["O", "8f", 0.1933, 0.1116, 0.3121]], "relaxed_in": "r²SCAN+U (U = 2.4 eV on Ni)", "starting_structure": "a calculated one from the Alexandria database"}, "values": {"refractive_index_at_long_wavelengths": 2.82, "electronic_permittivity": 7.93, "refractive_index_at_589_nm": 3.33, "refractive_index_at_589_nm_by_polarisation": {"at 7° from c": 2.78, "along b": 3.46, "nearly perpendicular to the bc plane": 3.7}, "birefringence_at_long_wavelengths": 0.626, "birefringence_at_589_nm": 0.919, "abbe_number": null, "onset_of_direct_absorption_at_1_per_μm_eV": 1.86, "onset_above_band_gap_eV": 0.26, "onset_of_direct_absorption_at_10_per_μm_eV": 1.91, "direct_absorption_at_589_nm_per_μm": 11, "efficiency_of_an_ideal_solar_cell_0.5_μm_thick_by_direct_absorption_percent": 21.4}, "ground_state": {"method": "r²SCAN+U", "program": "dft", "energy_above_hull_meV_per_atom": 61, "magnetic_order": "ferromagnetic"}, "notes_on_the_results": {"notes": ["Every transition is moved up by 1.22 eV, which makes the least direct gap 1.86 eV, as in HSE06. The band gap in HSE06 is 1.60 eV, and without phonons nothing is absorbed between the two.", "The transition across r²SCAN+U's least direct gap, at a point near k = (0.34, 0.18, −0.42), is weak: its Kane energy 2|p|²/m is 0.07 eV, as a mean over polarisations. The first transition at that point whose mean Kane energy is 1 eV or more lies 2.78 eV higher. But absorption is strong just above that gap, so the transition across the least direct gap doesn't describe the edge.", "The polarisations' onsets lie close together: their spread, from where one reaches 1 per μm to where all do, is 0.01 eV.", "Up to 9 eV, the mean ε₂, smoothed by 0.1 eV, has peaks of 4.1 at 2.3 eV and 11 at 5.3 eV.", "Light of 589 nm lies above the direct gap, so the index there is the real part of a complex one, which we haven't tested and which can change fast with the wavelength. The mean index doesn't rise from 656 nm to 486, where it is 3.63 and 2.96, so it has no Abbe number.", "Sunlight (AM1.5G) offers 25.6 mA/cm² above the band gap of 1.60 eV, of which a film 500 nm thick on a mirror, with no reflection at its front, absorbs 18.0 by direct transitions. With only the radiative loss of a perfect absorber with that gap, a film's efficiency would be 21.4%. That is as uncertain as the absorption near the edge.", "The shift exceeds the gap that it corrects, so the strength of the absorption near the edge is uncertain. Where that absorption is strong, the index is uncertain too, even at long wavelengths. In a magnet one shift for all transitions is crude, and those within an ion's own shell, which colour many such crystals, are missing. If p, d or f levels of Tl and Au form a band edge, spin–orbit coupling mixes them, which can brighten a weak or forbidden transition, though not one that parity forbids."]}, "run_times": {"this_property": ["HSE06 single point with band energies (20 atoms, 36 k-points, bands at 8 k-points, spin-polarised): 41 s on 16 vCPUs (AMD EPYC).", "r²SCAN+U single point with independent-particle optics (20 atoms, 240 k-points, 172 bands, k·p interpolation between the k-points, spin-polarised): 2.2 min on 16 vCPUs (Intel Xeon).", "r²SCAN+U single point with independent-particle optics (20 atoms, 240 k-points, 1 k-point for the optics, 36 empty bands, spin-polarised): 88 s on 16 vCPUs (Intel Xeon).", "Together these used 69 vCPU-minutes."]}}